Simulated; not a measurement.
{"formula": "As2Se3", "space_group": "P2_1/c", "property": "band gap under pressure", "method": {"name": "r²SCAN+rVV10, from cells of slightly less and more volume with the shape and atoms relaxed, at 0 K", "program": "dft", "known_error": "In our tests of r²SCAN on nine mostly stiff crystals without moments, the gap's dE/d ln V was on average 1.0 eV from the measured one and its dE/dP 7 meV per GPa, though a soft crystal's error per GPa can be many times that."}, "notes": ["Its molecules, chains or layers are only weakly bound to one another, so the modulus, and any slope per GPa, is rough.", "The remaining notes are on the crystal's structure and ground state.", "The gap in r²SCAN+rVV10 is typically 20 to 30% too narrow, by our tests."], "structure": {"cell": {"a": 4.327, "b": 10.003, "c": 12.799, "beta": 109.23}, "sites": [["As", "4e", 0.1073, 0.1756, 0.4892], ["As", "4e", 0.3739, 0.1972, 0.7646], ["Se", "4e", 0.1292, 0.6195, 0.5972], ["Se", "4e", 0.3163, 0.0914, 0.3468], ["Se", "4e", 0.441, 0.7022, 0.3782]], "relaxed_in": "r²SCAN+rVV10", "starting_structure": "a measured one from the Crystallography Open Database"}, "values": {"gap_slope_with_pressure_meV_per_GPa": -171, "gap_slope_with_log_volume_eV": 2.8, "least_direct_gap_slope_with_log_volume_eV": 2.81, "hydrostatic_bulk_modulus_GPa": 16.3}, "measured": ["Measured on As2Se3 (amorphous): bulk modulus 14 GPa (adiabatic).", "Measured on As2Se3 (amorphous): bulk modulus 14.37 GPa (298 K, adiabatic).", "Measured on As2Se3 (phase not stated): pressure slope of the gap -100 meV/GPa (single crystal, 80 K, shift of optical absorption edge).", "Measured on As2Se3 (phase not stated): pressure slope of the gap -140 meV/GPa (single crystal, 274 K, absorption edge shift at 2.00 eV photon energy, optical absorption edge)."], "ground_state": {"method": "r²SCAN+rVV10", "program": "dft", "energy_above_hull_meV_per_atom": 0, "band_gap_eV": 1.5, "magnetic_order": "none"}, "notes_on_the_results": {"notes": ["With 2% less and more volume (steps of 0.02 in ln V), and the shape and atoms relaxed, the pressure changes by +0.35 and −0.30 GPa, which is a bulk modulus of 16.3 GPa. Each 1% of volume changes a by 0.54%, b by 0.47% and c by 0.05%, and the angles too.", "The r²SCAN+rVV10 gap changes by −58 meV when squeezed and by +54 meV when stretched, so dE/d ln V is 2.80 eV and dE/dP is −171.4 meV per GPa.", "The least direct gap changes by −59 meV when squeezed and by +54 meV when stretched, so its dE/d ln V is 2.81 eV and its dE/dP is −172.3 meV per GPa."]}, "run_times": {"this_property": ["r²SCAN+rVV10 relaxation in a fixed cell, 7 runs (20 atoms, 84 k-points): from 46 s (3 steps) to 89 s (7 steps) on 16 vCPUs (AMD EPYC), summing to 8.3 min.", "r²SCAN+rVV10 single point with band energies, 3 runs (20 atoms, 20 k-points, bands at 31 k-points): 11 to 13 s each on 16 vCPUs (AMD EPYC), summing to 35 s.", "Together these used 2.4 vCPU-hours."]}}